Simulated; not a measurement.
{"formula": "Ta2WTe4Se2", "space_group": "P3m1", "property": "Bader charges", "method": {"name": "r²SCAN+rVV10, with Bader's analysis of the density", "program": "our DFT code", "known_error": "In our tests on over 100 crystals, our DFT code's and VASP's mean charges of an element differed by 0.01 e in the median, and by about 0.3 e at most, in perchlorates, where our DFT code's match a calculation with all the electrons."}, "notes": ["A Bader charge is not an oxidation state: in a salt it's usually smaller, and in an alloy it also counts how the atoms share the space.", "Our own script averages the atoms' charges, and gives any maximum of the density on a bond between two like atoms of a non-metal or metalloid to those atoms.", "Electrons between the atoms, as in an electride, count as an atom's unless the density has a maximum there.", "The values leave out spin–orbit coupling.", "The remaining notes are on the crystal's structure and ground state.", "The magnetic orders were compared without spin–orbit coupling, which is strong on Ta, and can change which is lowest.", "r²SCAN+rVV10 can give a metal moments that are too large, or that the real one lacks, and can choose the wrong order."], "caution": "The crystal's structure or ground state is in some doubt; see the notes after the results.", "structure": {"cell": {"a": 3.54, "c": 21.415}, "sites": [["Ta", "1a", 0, 0, 0], ["Ta", "1b", "1/3", "2/3", 0.3352], ["W", "1a", 0, 0, 0.6524], ["Te", "1a", 0, 0, 0.2478], ["Te", "1a", 0, 0, 0.4229], ["Te", "1b", "1/3", "2/3", 0.0874], ["Te", "1b", "1/3", "2/3", 0.9123], ["Se", "1b", "1/3", "2/3", 0.5782], ["Se", "1b", "1/3", "2/3", 0.7266]], "relaxed_in": "r²SCAN+rVV10", "starting_structure": "a calculated one from the Alexandria database"}, "values": {"mean_charges_e": {"Ta": 1.23, "W": 1.23, "Te": -0.61, "Se": -0.62}, "mean_basin_volumes_Å3": {"Ta": 15.6, "W": 15.8, "Te": 32.3, "Se": 28.1}}, "ground_state": {"method": "r²SCAN+rVV10", "program": "our DFT code", "energy_above_hull_meV_per_atom": 105, "magnetic_order": "ferrimagnetic", "kind_of_order_is_decided_in_this_method": false}, "notes_on_the_results": {"notes": ["The remaining notes are on the crystal's structure and ground state.", "The magnetic order is undecided, since the lowest states are too close to rank with confidence. Its opposed Ta moments are equal, as in an antiferromagnet, and it counts as ferrimagnetic only because no symmetry relates their sites.", "Spin–orbit coupling takes the ground state's density of states at the Fermi level from 0.28 to 0.53 per eV per atom. So large a change may come from a sharp peak, and is then unreliable.", "Spin–orbit coupling takes the ground state's largest spin moment from 0.39 to 0.24 μB."]}, "run_times": {"this_property": ["Our DFT code, r²SCAN+rVV10 single point with Bader charges (9 atoms, 450 k-points, spin-polarised): 69 s on 16 vCPUs (AMD EPYC)."]}}